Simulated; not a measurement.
{"formula": "Zr2Fe3Ru", "space_group": "P6_3/mmc", "property": "plasma frequency and Fermi velocity", "method": {"name": "r²SCAN", "program": "The DFT code and BoltzTraP2 26.3.1", "known_error": "In our tests on 28 metals, its plasma frequencies missed the measured ones by 13% in the median and were mostly too high, most of all in the magnets Fe and FeSn, at 1.7 and 2.6 times the measured."}, "notes": ["BoltzTraP2 interpolated the bands from 105 irreducible k-points. The sums over the Fermi surface are at 300 K, without spin–orbit coupling. The plasma frequency is Drude's, unscreened. All electrons are taken to have one mean free path λ, which isn't calculated. Correlations that make electrons heavier are left out.", "These are the figures of the magnetic order that is given, and can change much with that order.", "The remaining notes are on the crystal's structure and ground state.", "r²SCAN puts the magnetic metals Cr, Fe and Co too low in energy beside many of their compounds, so one that has been made can seem unstable, most of all where that element is among its competing phases.", "r²SCAN can give a metal moments that are too large, or that the real one lacks, and can choose the wrong order."], "structure": {"cell": {"a": 5.028, "c": 8.423}, "sites": [["Zr", "4f", "1/3", "2/3", 0.0617], ["Fe", "6h", 0.8302, 0.6604, 0.25], ["Ru", "2a", 0, 0, 0]], "relaxed_in": "r²SCAN", "starting_structure": "a calculated one from the Alexandria database"}, "values": {"plasma_frequency_eV": 2.76, "rms_fermi_velocity_1e5_m_per_s": 2.82, "resistivity_times_mean_free_path_1e-16_ohm_m2": 19.6, "lowest_plasma_frequency_eV": 2.33, "highest_plasma_frequency_eV": 3.45, "resistivity_times_mean_free_path_along_best_axis_1e-16_ohm_m2": 12.7, "resistivity_times_mean_free_path_along_worst_axis_1e-16_ohm_m2": 27.0, "spin_polarisation_of_current_percent": 11}, "ground_state": {"method": "r²SCAN", "program": "dft", "energy_above_hull_meV_per_atom": 80, "magnetic_order": "ferrimagnetic"}, "notes_on_the_results": {"notes": ["The plasma frequency is 2.33 eV in the ab plane and 3.45 along c, with a root mean square of 2.76.", "The resistivity times λ is 27.0 × 10⁻¹⁶ Ω m² in the ab plane and 12.7 along c, with a harmonic mean of 19.6.", "The mean plasma frequency is 2.05 eV for the majority spin and 1.84 eV for the minority spin, which add in squares. In these sums the two spins have 0.23 and 0.33 states per eV and atom, with root-mean-square velocities of 3.30 and 2.45 × 10⁵ m/s. With one relaxation time, the current's spin polarisation is 11%, in favour of the majority spin."]}, "run_times": {"this_property": ["r²SCAN single point with band energies, 3 runs (12 atoms, 600 k-points, spin-polarised): from 23 s (bands at 320 k-points) to 28 s (bands at 105 k-points) on 16 vCPUs, summing to 76 s.", "BoltzTraP2, band interpolation and Boltzmann transport, 2 runs (12 atoms): 6 s (17 bands, 48 irreducible k-points) and 6 s (16 bands, 105 irreducible k-points) on 4 vCPUs (AMD EPYC).", "Together these used 21 vCPU-minutes."]}}